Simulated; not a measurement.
{"material": "Fd-3m NdMg₂(111) on I4/mmm WSi₂(110)", "family": "joints between two conductors", "design": {"substrate": "WSi2", "film": "NdMg2", "fit": 1}, "method": "One abrupt interface between two stoichiometric slabs in vacuum, at 0 K, with the film strained to the substrate. Indices are on the axes of each space group's standard setting. Each crystal was relaxed beforehand in r²SCAN+rVV10 in VASP. The learned potential PET-MAD ranked its faces and endings, and with D3 chose the arrangement, and but for magnetic metals and some other magnets set the film's thinning and inner displacements and each slab's far face, which DFT holds as they are. r²SCAN+rVV10 in our DFT code (PAW, 480 eV, dipole correction) relaxed up to 6 Å on each side of the interface, and the same atoms of each slab alone, for up to three pairs of endings. The values are those of the pair with the highest work of separation less the cost of its two cuts, which is the potential's less what the bare slabs gain in DFT.", "check_against_measurements": {"summary": "The works were compared with published values for 30 pairs. The 6 pairs of solid elements, whose values rest on estimated surface energies, were 0.27 J/m² off (root mean square), but the 24 of a metal on a carbide, nitride or boride, mostly measured as liquid drops and then raised by 28% (the median by which the solid metals' calculated surface energies exceed their liquids' measured surface tensions), were 1.3 J/m² too high on average, and their differences hardly beat predicting none (1.15 against 1.26 J/m²). The work functions of 41 faces, nearly all of elements, were 0.31 eV off, and 0.11 eV too low on average. Works between other compounds, and the distance, are unchecked. About a fifth of the library was added after this comparison: most of its magnets, ordered alloys and semimetals, every crystal of over 24 atoms, and those with Pr, Nd or a noble gas.", "properties": {"work of separation": {"bar": "missed, with an error in a change of 1.18 J/m², against a bar of 0.45 and 1.44 for predicting no change", "least_change_taken_as_resolved": "1.45 J/m²"}, "contact potential": {"bar": "missed, with an error in a change of 0.41 eV, against a bar of 0.30 and 0.82 for predicting no change", "least_change_taken_as_resolved": "0.45 eV"}}}, "warnings": ["The 4f electrons of Nd are held in the core, as for a trivalent atom, by pslibrary's PAW files with an added f projector that was set by agreement with VASP.", "Nothing tests how far the two crystals would react in time, or whether this interface could be grown. Other faces, endings or oxygen contents can give very different values."], "substrate": {"formula": "WSi2", "space_group": "I4/mmm", "lattice_lengths_A": [3.204, 3.204, 7.795], "face": "(110)", "cells_in_the_ending": 1, "outer_planes_before_relaxing": "WSi₂, WSi₂ at 2.3 Å", "on_the_relaxed_bare_face": "each element's outermost atom lies at a depth of 0.0 Å for Si and 0.1 Å for W", "bare_work_function_eV": 4.3}, "film": {"formula": "NdMg2", "space_group": "Fd-3m", "lattice_lengths_A": [8.653, 8.653, 8.653], "face": "(111)", "cells_in_the_ending": 1, "outer_planes_before_relaxing": "Nd, Mg at 0.6 Å, Nd at 1.2 Å", "on_the_relaxed_bare_face": "each element's outermost atom lies at a depth of 0.0 Å for Nd and 0.3 Å for Mg", "note": "The lattice lengths are the unstrained crystal's, and the bare levels the strained film's.", "bare_work_function_eV": 3.3}, "fit": "4 cells of NdMg₂(111) on 7 of WSi₂(110), with [1-10] along [1-13], in 123.6 Å² and 198 atoms; the film is strained by −2.0% and −2.7% in the plane and +1.9% along its normal", "values": {"work_of_separation_J_per_m2": 2.9, "shortest_distance_across_A": 2.66, "contact_potential_eV": -1.01}, "standard_errors": {}, "definitions": {"work_of_separation_J_per_m2": "The energy to part the interface into two relaxed slabs, with the film still strained.", "shortest_distance_across_A": "The shortest distance between an atom of the substrate and one of the film.", "contact_potential_eV": "The film's work function less the substrate's, on the bare faces that join."}, "search": ["the learned potential PET-MAD, with D3's dispersion, relaxed 32 placings of 2 pairs of endings, and has a work of separation of 2.85 J/m² for this one", "WSi₂ ends, before relaxing and in one cell of its face, in WSi₂, WSi₂ at 2.3 Å", "NdMg₂ ends, before relaxing and in one cell of its face, in Nd, Mg at 0.6 Å, Nd at 1.2 Å", "the potential has no spin, and was given La in place of Nd"], "other_endings": ["in the same DFT with NdMg₂ ending in Mg₃, Nd at 1.9 Å, Mg at 2.5 Å, which ranks 0.56 J/m² behind: contact potential −0.39 eV and work of separation 2.35 J/m², with a bare work function of 3.91 eV for NdMg₂ and Mg–Si nearest across (its joined cell's furthest atom, of Nd, moved 1.40 Å; less sure, for a rearranged joined cell)"], "bonding": "shortest distance across 2.66 Å (Nd–Si, the film's atom first); contacts within 1.17 times their covalent radii and 0.7 Å of both atoms' shortest: Nd–Si 13.8 per nm² at 2.66–3.40 Å, Mg–Si 4.9 per nm² at 2.70–2.73 Å, Mg–W 5.7 per nm² at 2.81–3.40 Å, Nd–W 4.9 per nm² at 2.92–3.25 Å", "structure": {"cell_A": [[-11.247, 3.917, 0.0], [2.186, -11.751, 0.0], [0.0, 0.0, 40.32]], "symbols": "W Si Si W Si Si W Si Si W Si Si W Si Si W Si Si W Si Si W Si Si W Si Si W Si Si W Si Si W Si Si W Si Si W Si Si W Si Si W Si Si W Si Si W Si Si W Si Si W Si Si W Si Si W Si Si W Si Si W Si Si W Si Si W Si Si W Si Si W Si Si W Si Si W Si Si W Si Si W Si Si W Si Si W Si Si W Si Si W Si Si W Si Si W Si Si W Si Si W Si Si W Si Si W Si Si Mg Mg Mg Nd Mg Nd Mg Mg Mg Nd Mg Nd Mg Mg Mg Nd Mg Nd Mg Mg Mg Nd Mg Nd Mg Mg Mg Nd Mg Nd Mg Mg Mg Nd Mg Nd Mg Mg Mg Nd Mg Nd Mg Mg Mg Nd Mg Nd Mg Mg Mg Nd Mg Nd Mg Mg Mg Nd Mg Nd Mg Mg Mg Nd Mg Nd Mg Mg Mg Nd Mg Nd", "substrate_atoms": 126, "positions_from_the_learned_potential_A": [[-3.41, -5.88, 6.94], [-5.69, -4.55, 6.78], [-1.14, -7.19, 6.78], [-0.04, -7.83, 9.14], [-2.29, -6.53, 9.07], [-4.54, -5.22, 9.06], [-3.42, -5.88, 11.34], [-5.67, -4.57, 11.34], [-1.16, -7.19, 11.34], [-0.04, -7.84, 13.59], [-2.3, -6.52, 13.58], [-4.54, -5.23, 13.58], [-3.41, -5.87, 15.8], [-5.66, -4.59, 15.87], [-1.14, -7.19, 15.84], [-4.55, -7.8, 18.06], [-2.3, -6.58, 17.93], [-4.46, -5.19, 18.22], [-5.64, -1.96, 6.94], [-7.92, -0.64, 6.78], [-3.37, -3.27, 6.78], [-2.28, -3.91, 9.14], [-4.52, -2.61, 9.07], [-6.77, -1.3, 9.06], [-5.65, -1.96, 11.34], [-7.9, -0.65, 11.34], [-3.39, -3.27, 11.34], [-2.27, -3.92, 13.59], [-4.53, -2.61, 13.58], [-6.77, -1.31, 13.58], [-5.65, -1.96, 15.8], [-7.88, -0.66, 15.87], [-3.38, -3.27, 15.82], [-6.75, -3.97, 18.02], [-4.51, -2.62, 17.94], [-6.72, -1.38, 18.21], [-7.87, 1.96, 6.94], [-10.15, 3.28, 6.78], [-5.6, 0.64, 6.78], [-4.51, 0.0, 9.14], [-6.75, 1.31, 9.07], [-9.0, 2.61, 9.06], [-7.88, 1.96, 11.34], [-10.13, 3.27, 11.34], [-5.62, 0.65, 11.34], [-4.51, -0.0, 13.59], [-6.75, 1.3, 13.57], [-8.99, 2.6, 13.58], [-7.86, 1.95, 15.78], [-10.16, 3.27, 15.8], [-5.64, 0.65, 15.87], [-8.96, -0.02, 18.06], [-6.79, 1.39, 18.23], [-9.01, 2.61, 17.81], [-10.15, -1.96, 6.94], [-1.18, -4.55, 6.78], [-7.88, -3.27, 6.78], [-6.78, -3.91, 9.14], [-9.03, -2.61, 9.07], [-0.03, -5.22, 9.06], [1.09, -5.88, 11.34], [-1.16, -4.57, 11.34], [-7.9, -3.27, 11.34], [-6.79, -3.92, 13.59], [-9.04, -2.61, 13.59], [-0.02, -5.22, 13.58], [1.09, -5.88, 15.82], [-1.14, -4.57, 15.86], [-7.88, -3.29, 15.84], [-0.05, -7.84, 18.11], [-9.06, -2.59, 17.95], [-0.01, -5.21, 18.15], [-1.14, -1.96, 6.94], [-3.41, -0.64, 6.78], [-10.11, 0.64, 6.78], [-9.01, 0.0, 9.14], [-0.02, -2.61, 9.07], [-2.26, -1.3, 9.06], [-1.14, -1.96, 11.34], [-3.39, -0.65, 11.34], [-10.13, 0.65, 11.34], [-9.02, -0.01, 13.59], [-0.02, -2.61, 13.6], [-2.25, -1.31, 13.6], [-1.14, -1.96, 15.84], [-3.39, -0.65, 15.87], [-10.13, 0.64, 15.88], [-2.25, -3.89, 18.02], [0.04, -2.63, 18.24], [-2.3, -1.32, 18.21], [-1.18, -9.79, 6.94], [-3.46, -8.47, 6.78], [1.09, -11.11, 6.78], [-9.06, -7.83, 9.14], [-0.06, -10.44, 9.07], [-2.31, -9.14, 9.06], [-1.18, -9.79, 11.34], [-3.44, -8.48, 11.34], [1.07, -11.1, 11.34], [2.18, -11.75, 13.59], [-0.07, -10.44, 13.58], [-2.31, -9.14, 13.58], [-1.2, -9.79, 15.8], [-3.44, -8.48, 15.86], [1.07, -11.12, 15.83], [-4.55, 0.01, 18.04], [-0.03, -10.42, 17.91], [-2.28, -9.18, 18.11], [-7.92, -5.88, 6.94], [1.05, -8.47, 6.78], [-5.65, -7.19, 6.78], [-4.55, -7.83, 9.14], [-6.8, -6.53, 9.07], [-9.04, -5.22, 9.06], [-7.92, -5.88, 11.34], [1.07, -8.48, 11.34], [-5.67, -7.19, 11.34], [-4.55, -7.83, 13.59], [-6.8, -6.53, 13.6], [-9.04, -5.23, 13.6], [-7.93, -5.89, 15.84], [1.08, -8.49, 15.89], [-5.67, -7.18, 15.89], [-0.03, -0.03, 18.05], [-6.86, -6.58, 18.26], [-9.02, -5.24, 18.2], [-2.77, -2.35, 33.54], [-5.02, -4.29, 33.54], [-5.56, -1.38, 33.53], [-7.83, -3.33, 31.64], [-4.45, -2.67, 31.01], [-1.07, -2.0, 30.47], [-6.14, -2.99, 28.47], [-3.87, -1.03, 28.47], [-3.32, -3.97, 28.47], [-1.06, -2.02, 26.52], [-7.83, -3.31, 25.93], [-4.45, -2.65, 25.27], [-9.54, -3.63, 23.47], [-7.23, -1.64, 23.37], [-6.7, -4.6, 23.32], [-4.49, -2.64, 20.81], [-5.62, -5.9, 20.58], [-8.13, -3.11, 20.52], [-8.39, -0.39, 33.54], [0.61, -6.25, 33.54], [0.06, -3.33, 33.53], [-2.21, -5.29, 31.64], [-10.07, -0.71, 31.01], [-6.69, -0.04, 30.47], [-0.51, -4.95, 28.47], [-9.49, 0.93, 28.47], [-8.95, -2.01, 28.47], [-6.68, -0.06, 26.52], [-2.21, -5.27, 25.93], [-10.07, -0.67, 25.29], [-3.95, -5.59, 23.39], [-1.66, -3.63, 23.33], [-1.08, -6.59, 23.47], [-10.16, -0.66, 21.05], [0.03, -7.89, 20.96], [-2.24, -5.57, 20.56], [-1.67, -8.23, 33.54], [-6.11, 1.58, 33.54], [-4.47, -7.25, 33.53], [-8.93, 2.55, 31.64], [-3.35, -8.54, 31.01], [0.03, -7.88, 30.47], [-5.04, -8.87, 28.47], [-2.78, -6.9, 28.47], [-2.23, -9.84, 28.47], [0.04, -7.89, 26.52], [-8.92, 2.56, 25.93], [-3.38, -8.53, 25.29], [-10.66, 2.23, 23.38], [-6.14, -7.53, 23.36], [-7.79, 1.24, 23.34], [-3.35, -8.66, 20.96], [-6.7, -0.03, 20.57], [-9.03, 2.62, 20.52], [-7.3, -6.27, 33.54], [-0.49, -0.37, 33.54], [1.15, -9.21, 33.53], [-3.3, 0.59, 31.64], [-8.98, -6.58, 31.01], [-5.6, -5.92, 30.47], [0.58, -10.83, 28.47], [-8.4, -4.95, 28.47], [-7.85, -7.88, 28.47], [-5.59, -5.93, 26.52], [-3.3, 0.6, 25.93], [-8.97, -6.58, 25.29], [-4.99, 0.27, 23.31], [-0.54, -9.5, 23.47], [-2.17, -0.75, 23.4], [-8.87, -6.54, 21.11], [-1.13, -2.04, 20.61], [-2.96, 0.74, 20.55]], "relaxed_positions_A": [[-3.41, -5.88, 6.94], [-5.69, -4.55, 6.78], [-1.14, -7.19, 6.78], [-0.04, -7.83, 9.14], [-2.29, -6.53, 9.07], [-4.54, -5.22, 9.06], [-3.42, -5.88, 11.34], [-5.67, -4.57, 11.34], [-1.16, -7.19, 11.34], [-0.04, -7.84, 13.61], [-2.3, -6.52, 13.61], [-4.53, -5.23, 13.6], [-3.41, -5.86, 15.85], [-5.66, -4.58, 15.9], [-1.15, -7.19, 15.88], [-4.55, -7.82, 18.1], [-2.32, -6.61, 18.02], [-4.46, -5.18, 18.26], [-5.64, -1.96, 6.94], [-7.92, -0.64, 6.78], [-3.37, -3.27, 6.78], [-2.28, -3.91, 9.14], [-4.52, -2.61, 9.07], [-6.77, -1.3, 9.06], [-5.65, -1.96, 11.34], [-7.9, -0.65, 11.34], [-3.39, -3.27, 11.34], [-2.28, -3.92, 13.6], [-4.53, -2.61, 13.61], [-6.77, -1.31, 13.6], [-5.65, -1.96, 15.84], [-7.89, -0.65, 15.92], [-3.38, -3.27, 15.86], [-6.74, -3.97, 18.06], [-4.52, -2.62, 18.0], [-6.73, -1.38, 18.26], [-7.87, 1.96, 6.94], [-10.15, 3.28, 6.78], [-5.6, 0.64, 6.78], [-4.51, 0.0, 9.14], [-6.75, 1.31, 9.07], [-9.0, 2.61, 9.06], [-7.88, 1.96, 11.34], [-10.13, 3.27, 11.34], [-5.62, 0.65, 11.34], [-4.51, -0.0, 13.61], [-6.75, 1.3, 13.58], [-8.99, 2.61, 13.6], [-7.87, 1.95, 15.82], [-10.16, 3.28, 15.84], [-5.64, 0.65, 15.9], [-8.99, -0.01, 18.1], [-6.81, 1.38, 18.3], [-9.01, 2.61, 17.85], [-10.15, -1.96, 6.94], [-1.18, -4.55, 6.78], [-7.88, -3.27, 6.78], [-6.78, -3.91, 9.14], [-9.03, -2.61, 9.07], [-0.03, -5.22, 9.06], [1.09, -5.88, 11.34], [-1.16, -4.57, 11.34], [-7.9, -3.27, 11.34], [-6.78, -3.92, 13.61], [-9.04, -2.61, 13.61], [-0.03, -5.22, 13.6], [1.09, -5.88, 15.86], [-1.15, -4.56, 15.91], [-7.89, -3.28, 15.88], [-0.06, -7.84, 18.16], [-9.1, -2.56, 18.03], [-0.05, -5.2, 18.22], [-1.14, -1.96, 6.94], [-3.41, -0.64, 6.78], [-10.11, 0.64, 6.78], [-9.01, 0.0, 9.14], [-0.02, -2.61, 9.07], [-2.26, -1.3, 9.06], [-1.14, -1.96, 11.34], [-3.39, -0.65, 11.34], [-10.13, 0.65, 11.34], [-9.02, -0.0, 13.61], [-0.02, -2.61, 13.62], [-2.25, -1.31, 13.62], [-1.14, -1.95, 15.86], [-3.39, -0.65, 15.91], [-10.14, 0.64, 15.91], [-2.24, -3.88, 18.08], [0.04, -2.61, 18.29], [-2.31, -1.31, 18.29], [-1.18, -9.79, 6.94], [-3.46, -8.47, 6.78], [1.09, -11.11, 6.78], [-9.06, -7.83, 9.14], [-0.06, -10.44, 9.07], [-2.31, -9.14, 9.06], [-1.18, -9.79, 11.34], [-3.44, -8.48, 11.34], [1.07, -11.1, 11.34], [2.19, -11.75, 13.6], [-0.07, -10.44, 13.61], [-2.3, -9.14, 13.6], [-1.19, -9.79, 15.85], [-3.44, -8.49, 15.9], [1.07, -11.11, 15.88], [-4.56, 0.0, 18.08], [-0.0, -10.4, 18.01], [-2.28, -9.2, 18.17], [-7.92, -5.88, 6.94], [1.05, -8.47, 6.78], [-5.65, -7.19, 6.78], [-4.55, -7.83, 9.14], [-6.8, -6.53, 9.07], [-9.04, -5.22, 9.06], [-7.92, -5.88, 11.34], [1.07, -8.48, 11.34], [-5.67, -7.19, 11.34], [-4.55, -7.83, 13.6], [-6.8, -6.52, 13.62], [-9.04, -5.23, 13.62], [-7.93, -5.89, 15.88], [1.08, -8.49, 15.92], [-5.66, -7.17, 15.92], [-0.02, -0.01, 18.11], [-6.84, -6.59, 18.3], [-9.01, -5.24, 18.24], [-2.81, -2.29, 33.5], [-5.06, -4.23, 33.5], [-5.61, -1.31, 33.5], [-7.88, -3.26, 31.6], [-4.49, -2.6, 30.98], [-1.11, -1.94, 30.43], [-6.18, -2.93, 28.44], [-3.92, -0.96, 28.44], [-3.37, -3.9, 28.44], [-1.1, -1.95, 26.48], [-7.88, -3.25, 25.89], [-4.49, -2.6, 25.29], [-9.57, -3.59, 23.45], [-7.26, -1.61, 23.36], [-6.72, -4.55, 23.32], [-4.48, -2.61, 20.84], [-5.61, -5.9, 20.63], [-8.07, -3.13, 20.52], [-8.44, -0.33, 33.5], [0.56, -6.19, 33.5], [0.01, -3.27, 33.5], [-2.26, -5.22, 31.6], [-10.12, -0.64, 30.98], [-6.74, 0.02, 30.43], [-0.56, -4.89, 28.44], [-9.54, 0.99, 28.44], [-8.99, -1.94, 28.44], [-6.73, 0.01, 26.48], [-2.26, -5.21, 25.89], [-10.12, -0.62, 25.24], [-3.98, -5.53, 23.4], [-1.7, -3.59, 23.32], [-1.12, -6.55, 23.47], [-10.25, -0.62, 21.0], [0.0, -7.86, 20.96], [-2.3, -5.51, 20.58], [-1.72, -8.16, 33.5], [-6.16, 1.65, 33.5], [-4.52, -7.19, 33.5], [-8.97, 2.61, 31.6], [-3.4, -8.48, 30.98], [-0.02, -7.81, 30.43], [-5.09, -8.8, 28.44], [-2.82, -6.84, 28.44], [-2.28, -9.78, 28.44], [-0.01, -7.83, 26.48], [-8.97, 2.63, 25.89], [-3.42, -8.5, 25.24], [-10.68, 2.28, 23.34], [-6.17, -7.5, 23.33], [-7.84, 1.27, 23.33], [-3.35, -8.69, 20.92], [-6.73, -0.03, 20.62], [-9.01, 2.58, 20.52], [-7.34, -6.2, 33.5], [-0.53, -0.31, 33.5], [1.11, -9.14, 33.5], [-3.35, 0.65, 31.6], [-9.02, -6.52, 30.98], [-5.64, -5.86, 30.43], [0.53, -10.76, 28.44], [-8.45, -4.88, 28.44], [-7.9, -7.82, 28.44], [-5.63, -5.87, 26.48], [-3.35, 0.67, 25.89], [-8.98, -6.53, 25.24], [-5.02, 0.29, 23.31], [-0.56, -9.46, 23.45], [-2.21, -0.7, 23.41], [-8.86, -6.47, 21.04], [-1.13, -1.97, 20.65], [-3.04, 0.71, 20.57]], "largest_force_eV_per_A": 0.038}, "run_times": ["structure search with the learned potential PET-MAD and D3 (198 atoms): 364 s on 16 vCPUs (AMD EPYC).", "r²SCAN+rVV10 relaxation of a slab in our DFT code, 5 runs (72 to 198 atoms): 73 to 839 s each on 16 vCPUs (AMD EPYC).", "r²SCAN+rVV10 single point of a slab in our DFT code, 2 runs (198 atoms): 314 to 432 s each on 60 vCPUs (Intel Xeon).", "r²SCAN+rVV10 single point of a slab in our DFT code, 3 runs (72 to 126 atoms): 92 to 149 s each on 16 vCPUs (AMD EPYC)."]}